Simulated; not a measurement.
{"formula": "WMoS4", "space_group": "Cmm2", "property": "point defect", "of": {"defect": "interstitial H"}, "method": {"name": "HSE06 supercell at one k-point, with the atoms held where r²SCAN+rVV10 left them after a search in PBEsol, and corrected for its size", "program": "VASP 6.6.1, with our DFT code for the band gap and the permittivities, and pydefect 0.10.1 for the correction", "known_error": "This sort of defect wasn't checked systematically, but donors' levels deeper than 0.1 eV were 0.3 eV from measured ones on average, and anion vacancies' 0.5 eV."}, "notes": ["Charges from +1 to −1 were calculated, in a supercell of 48 atoms whose images lie 9.6 Å apart. There, at one mean-value k-point, away from Γ, VASP relaxed 14 defect structures with PBEsol, and then, with r²SCAN+rVV10, the best at each charge that the defect held. A relaxation stops, often at its first step in the second functional, once it is predicted to gain under 4 meV more in the first or 8 meV in the second, and that gain is counted. One that runs out of steps may have up to 50 meV left. The size correction (after Kumagai and Oba) uses a static permittivity of 5.3 to 14.0 by axis.", "Only its likeliest places were calculated, so a lower one may have been missed. Only the nearest neighbours are listed, so longer bonds may be left out."], "caution": "Some of these results are doubtful; see the notes after them.", "values": {"host_band_gap_eV": 1.53, "stable_charges": [1, 0, -1], "transition_levels": [{"charges": "+1/0", "above_valence_band_eV": 1.02, "below_conduction_band_eV": 0.51}, {"charges": "0/-1", "above_valence_band_eV": 1.25, "below_conduction_band_eV": 0.29}]}, "structure": {"cell": {"a": 3.179, "b": 12.644, "c": 5.488}, "sites": [["W", "2a", 0, 0, 0], ["Mo", "2b", 0, 0.5, 0.4978], ["S", "4e", 0, 0.1233, 0.3318], ["S", "4e", 0, 0.3769, 0.833]], "relaxed_in": "r²SCAN+rVV10", "starting_structure": "a calculated one from the Open Quantum Materials Database"}, "ground_state": {"method": "r²SCAN+rVV10", "program": "our DFT code", "energy_above_hull_meV_per_atom": 3, "magnetic_order": "none"}, "notes_on_the_results": {"notes": ["VASP then ran HSE06 on four of the defect's structures and on the perfect cell, with the atoms held. Those are the states that were stable in r²SCAN or might become so, and the hybrid hasn't tested any other charge. The valence-band top is the perfect cell's highest level, moved by r²SCAN's step from its k-point to the true top, and the gap of 1.5 eV is HSE06's by our DFT code. These values leave out spin–orbit coupling, which narrows the ground state's gap by 0.05 eV.", "As the Fermi level rises through the gap, the defect's charge goes from +1 to 0, then −1. (+1/0) lies 1.02 eV above the valence-band top and 0.51 eV below the conduction-band bottom. (0/−1) lies 1.25 eV above the valence-band top and 0.29 eV below the conduction-band bottom.", "Counting from the valence-band top, the study from r²SCAN+rVV10's energies, in the same gap, has (+1/0) at 0.91 eV; (0/−1) at 1.17 eV.", "At a charge of +1, it has 1 S at 1.39 Å. At a charge of 0, with one unpaired electron and 61% of the atoms' spin on one Mo, it has 1 S at 1.43 Å. At a charge of −1, it has 1 S at 1.43 Å.", "In r²SCAN+rVV10 the lowest state at a charge of −1 came from the proton's own structure, and lies 0.83 eV below the best from the other starting structures. From +1 to that state the H stays bonded to S, and one Mo–S bond lengthens from 2.41 to 2.76 Å.", "The charge 0 is stable by only 0.11 eV, which is within this method's error, so it may not be stable at all.", "The remaining notes are on the crystal's structure and ground state.", "At its size, the gap in r²SCAN+rVV10 is typically 20 to 40% too narrow, by our tests, and can be under half the real one."]}, "run_times": {"this_property": ["Our DFT code, r²SCAN single point, 2 runs (6 atoms): 5 s (120 k-points) and 9 s (360 k-points) on 4 vCPUs (AMD EPYC).", "Our DFT code, r²SCAN single point with band energies, 4 runs (6 atoms): from 6 s (120 k-points, bands at 35 k-points) to 8 s (162 k-points, bands at 4 k-points) on 4 vCPUs (AMD EPYC), summing to 30 s.", "Our DFT code, HSE06 single point with band energies (6 atoms, 162 k-points, bands at 3 k-points): 60 s on 16 vCPUs (AMD EPYC).", "Our DFT code, r²SCAN DFPT Γ-point phonons, permittivity and Born charges with their ground state (6 atoms, 160 k-points, further k-points of its own for the field's response): 25 s on 16 vCPUs (AMD EPYC).", "pydefect, finite-size charge corrections, 18 runs: 2 to 4 s each on 4 vCPUs, summing to 48 s.", "Its runs, timed or not, include those on the perfect crystal, and the semilocal search for the defect's structures."]}}